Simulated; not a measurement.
{"formula": "TiPdPtGa", "space_group": "I-4m2", "property": "electric field gradients and quadrupole couplings", "method": {"name": "r²SCAN", "program": "our DFT code", "known_error": "These runs use our DFT code's usual PAW data, as the ground state did."}, "notes": ["The gradients are for atoms at rest. Vzz is the tensor's principal value of largest size. A coupling is the size of eQVzz/h, for the isotope's tabulated quadrupole moment Q (Stone, IAEA, INDC(NDS)-0833, 2021).", "Spin–orbit coupling is left out, which can move the gradients at and beside Pt. In our tests it moved some heavy elements' by next to nothing, and Bi's in Bi₂Se₃ by over half.", "We haven't compared a gradient at Pt with measurement, so the known error doesn't cover it.", "The gradients are those of the magnetic state, whose order, uneven filling of the orbitals or slight distortion can give a site a gradient or an asymmetry that the structure's symmetry forbids. Where it makes a site's atoms differ, the largest is given. An NQR line leaves out the hyperfine field of that order, which would split it.", "The remaining notes are on the crystal's structure and ground state.", "r²SCAN can give a metal moments that are too large, or that the real one lacks, and can choose the wrong order."], "caution": "Some of these results are doubtful; see the notes after them.", "structure": {"cell": {"a": 4.025, "c": 7.368}, "sites": [["Ti", "2a", 0, 0, 0], ["Pd", "2c", 0, 0.5, 0.25], ["Pt", "2d", 0, 0.5, 0.75], ["Ga", "2b", 0, 0, 0.5]], "relaxed_in": "r²SCAN", "starting_structure": "a calculated one from the Alexandria database"}, "values": {"sites": {"Ti": {"Vzz_1e21_V_per_m2": 1.77, "asymmetry": 0.0, "isotope": "49Ti", "quadrupole_coupling_size_MHz": 10.6, "highest_NQR_line_MHz": 2.26}, "Pd": {"Vzz_1e21_V_per_m2": 2.56, "asymmetry": 0.0, "isotope": "105Pd", "quadrupole_coupling_size_MHz": 40.8, "highest_NQR_line_MHz": 12.2}, "Pt": {"Vzz_1e21_V_per_m2": -4.27, "asymmetry": 0.0, "Vzz_axis": "along c"}, "Ga": {"Vzz_1e21_V_per_m2": 3.48, "asymmetry": 0.0, "isotope": "69Ga", "quadrupole_coupling_size_MHz": 14.4, "highest_NQR_line_MHz": 7.2}}}, "ground_state": {"method": "r²SCAN", "program": "our DFT code", "energy_above_hull_meV_per_atom": 42, "magnetic_order": "ferromagnetic"}, "notes_on_the_results": {"notes": ["By Löwdin's projections in our DFT code, Pt's d orbitals hold 8.95 electrons, and dxy + dx²−y² − (dxz + dyz)/2 − dz² is 0.00, with z along the axis of Vzz. These counts move charge from anions to cations, so they compare only between sites with like neighbours, and to about 0.03 electron. A positive imbalance makes Vzz more positive, but uneven p orbitals, which aren't counted, often outweigh it.", "The gradient at Pd and Pt is what is left of large parts that cancel. In our repeats of gradients over 0.3 × 10²¹ V/m² that passed our other checks, our DFT code's and VASP's sizes differed by over a quarter at 3 of 36 sites of Pd.", "At Ti, Pd and Ga, a coarser mesh of k-points may change the gradient by up to a quarter, or by 0.04 × 10²¹ V/m² where it is small."]}, "run_times": {"this_property": ["Our DFT code, r²SCAN single point with electric field gradients (4 atoms, 18,000 k-points, spin-polarised): 3.0 min on 16 vCPUs (Intel Xeon).", "Our DFT code, r²SCAN single point with electric field gradients on a coarser k-mesh as a check (4 atoms, 6,400 k-points, spin-polarised): 1.9 min on 4 vCPUs (Intel Xeon).", "Our DFT code, r²SCAN single point (4 atoms, 3,456 k-points, spin-polarised): 2.7 min on 4 vCPUs (Intel Xeon).", "Together these used 65 vCPU-minutes."]}}